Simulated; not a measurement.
{"formula": "Li5BiO5", "space_group": "C2/m", "property": "elastic stiffness", "method": {"name": "r²SCAN, from the stresses under strains of about 1% with the atoms relaxed, at 0 K", "program": "dft", "known_error": "In our tests of r²SCAN on semiconductors and insulators without moments, the bulk modulus was typically 6% from the measured one (167 crystals), and the shear modulus 4%, mostly too high (57)."}, "notes": ["The constants are the independent ones, in Voigt's notation, with x along a and y in the plane of a and b.", "The first three moduli are a polycrystal's, as Hill's means of Reuss's and Voigt's bounds, and they give the sound speeds and the Debye temperature. The hydrostatic bulk modulus is a single crystal's, in the limit of zero pressure. The minimum conductivity is Cahill's estimate of what vibrations alone would carry in the same solid fully disordered, at high temperature, and isn't the crystal's.", "An elastically stable crystal can still have unstable vibrations.", "The values leave out spin–orbit coupling.", "The remaining notes are on the crystal's structure and ground state.", "The gap in r²SCAN is typically 20 to 30% too narrow, by our tests."], "structure": {"cell": {"a": 9.83, "b": 4.196, "c": 5.944, "beta": 109.45}, "sites": [["Li", "2a", 0, 0, 0], ["Li", "4i", 0.2878, 0, 0.1564], ["Li", "4i", 0.3111, 0, 0.64], ["Bi", "2c", 0, 0, 0.5], ["O", "2d", 0, 0.5, 0.5], ["O", "4i", 0.1492, 0, 0.3212], ["O", "4i", 0.1642, 0, 0.8259]], "relaxed_in": "r²SCAN", "starting_structure": "a calculated one from the Materials Project"}, "values": {"bulk_modulus_GPa": 89.0, "shear_modulus_GPa": 57.1, "young_modulus_GPa": 141, "poisson_ratio": 0.24, "elastically_stable": true, "elastic_constants_GPa": {"C11": 142, "C12": 54.5, "C13": 34.3, "C22": 206, "C23": 44.0, "C33": 200, "C44": 50.0, "C55": 40.7, "C66": 70.3, "C15": 4.8, "C25": 14.5, "C35": -12.2, "C46": 7.7}, "density_g_per_cm3": 4.65, "hydrostatic_bulk_modulus_GPa": 87.6, "bulk_modulus_bounds_GPa": [87.6, 90.4], "shear_modulus_bounds_GPa": [54.4, 59.9], "universal_anisotropy_index": 0.53, "bulk_over_shear_modulus": 1.56, "young_moduli_along_x_y_z_GPa": [124, 175, 180], "linear_compressibilities_along_x_y_z_per_TPa": [5.17, 2.78, 3.47], "longitudinal_sound_speed_km_per_s": 5.96, "transverse_sound_speed_km_per_s": 3.51, "mean_sound_speed_km_per_s": 3.89, "debye_temperature_K": 528, "minimum_lattice_thermal_conductivity_W_per_m_K": 1.5}, "ground_state": {"method": "r²SCAN", "program": "dft", "energy_above_hull_meV_per_atom": 0, "magnetic_order": "none"}, "notes_on_the_results": {"notes": ["The remaining notes are on the crystal's structure and ground state.", "The crystal's relaxation began in space group Cm with 11 atoms in the primitive cell, and ended within 0.03 Å of the higher symmetry of space group C2/m."]}, "run_times": {"this_property": ["r²SCAN relaxation in a fixed cell for the elastic constants, 9 runs (11 atoms, 200 k-points): from 6 s (1 step) to 12 s (4 steps) on 16 vCPUs (AMD EPYC), summing to 86 s."]}}